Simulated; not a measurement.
{"formula": "RbTcHCl6", "space_group": "P1", "property": "effective masses", "method": {"name": "r²SCAN+rVV10 without spin–orbit coupling or phonons, as the bare bands' conductivity masses, averaged over each edge's carriers at 300 K", "program": "The DFT code and BoltzTraP2 26.3.1"}, "notes": ["A carrier's mass is the harmonic mean over directions.", "The distance to the next band is the least at one k-point, among the states within 0.1 eV of the edge.", "The moments are held in their order, which a real crystal may have lost at 300 K. Another order, even of nearly the same energy, can halve or double a heavy mass.", "Values are capped at 50 mₑ. A heavier mass is only rough, and the interpolation's noise can make it far too light.", "The remaining notes are on the crystal's structure and ground state.", "Without a U, the gap in r²SCAN+rVV10 of a compound with moments on an open d shell can be several times too narrow.", "r²SCAN+rVV10 can choose the wrong magnetic order, or give one to a crystal that really has none."], "caution": "Some of these results are doubtful; see the notes after them.", "values": {"electron_mass_mₑ": 17, "electron_masses_by_direction_mₑ": {"along [10−1]": 7.4, "at 11° from [111]": 40, "at 21° from [1−11]": "over 50"}, "electron_density_of_states_mass_mₑ": 10, "effective_density_of_conduction_states_at_300_K_per_cm3": 8.2e+20, "distance_to_the_next_conduction_band_of_its_spin_eV": 0.07, "hole_mass_mₑ": 5.5, "hole_masses_by_direction_mₑ": {"at 6° from [01−1]": 2.7, "at 3° from [011]": 6.6, "at 4° from the normal to the bc plane": 31}, "hole_density_of_states_mass_mₑ": 5.1, "effective_density_of_valence_states_at_300_K_per_cm3": 2.9e+20, "distance_to_the_next_valence_band_of_its_spin_eV": 0.13}, "structure": {"cell": {"a": 6.049, "b": 5.974, "c": 6.274, "alpha": 77.72, "beta": 77.02, "gamma": 93.93}, "sites": [["Rb", "1a", 0, 0, 0], ["Tc", "1a", 0.4894, 0.4922, 0.4995], ["H", "1a", 0.9818, 0.5163, 0.5091], ["Cl", "1a", 0.1544, 0.308, 0.4462], ["Cl", "1a", 0.2772, 0.5628, 0.8337], ["Cl", "1a", 0.4267, 0.8457, 0.2938], ["Cl", "1a", 0.5669, 0.146, 0.7077], ["Cl", "1a", 0.7157, 0.4301, 0.1684], ["Cl", "1a", 0.8368, 0.6878, 0.5585]], "relaxed_in": "r²SCAN+rVV10", "starting_structure": "a calculated one from the Alexandria database"}, "ground_state": {"method": "r²SCAN+rVV10", "program": "dft", "energy_above_hull_meV_per_atom": 40, "magnetic_order": "antiferromagnetic"}, "notes_on_the_results": {"notes": ["Electrons: 7.43 mₑ along [10−1], 39.6 at 11° from [111] and 58 at 21° from [1−11], with a harmonic mean of 16.9. Their density-of-states mass, with all bands and valleys, is 10.2 mₑ. At the edge's own wavevector, the next band of its spin lies 0.15 eV higher. Among the states within 0.1 eV of the edge, that vertical distance falls to about 0.07 eV.", "The magnetic cell is twice as large as the crystal's primitive cell. That folds the bands, so the next band can be the same one, brought from another wavevector."], "on_the_method": {"known_error": "We have no test on magnets or on bands as narrow as its electrons' and holes', whose masses depend strongly on the functional, and whose real carriers often hop as small polarons."}}, "run_times": {"this_property": ["r²SCAN+rVV10 single point with band energies, 4 runs (18 atoms, 105 k-points, spin-polarised): from 54 s (bands at 74 k-points) to 2.8 min (bands at 320 k-points) on 16 vCPUs (Intel Xeon), summing to 8.1 min.", "BoltzTraP2, band interpolation and Boltzmann transport (18 atoms, 12 bands, 342 irreducible k-points): 6 s on 4 vCPUs (Intel Xeon).", "Together these used 2.2 vCPU-hours."]}}